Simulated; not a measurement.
{"formula": "BaSr2Ga2Si2", "space_group": "Immm", "property": "optical response and colour of a metal", "method": {"name": "r²SCAN", "program": "dft", "known_error": "In our tests on 21 metals, its reflectance near 633 nm missed the measured one by 4 percentage points in the median, but by 19 to 28 in copper, TiN and AuAl₂, and in an earlier test by 38 in VN."}, "notes": ["The spectrum is that of independent particles, without local fields or spin–orbit coupling. The free electrons' damping isn't calculated, but taken as 0.1 eV. The transitions between bands are smeared by 0.1 eV, and their lifetimes, which would smooth peaks and dips, are left out.", "A reflectance is a flat surface's at normal incidence, and the colour is that of its mirror reflection in daylight. They and ε are means over polarisations. The film is free-standing and has that mean ε, and the sunlight is AM1.5G. The sphere is far smaller than the wavelength, and a value for a range is a mean over photon energy.", "The lowest plasmon is taken as the first energy at which ε₁ rises through zero with an ε₂ under 2, or under 5 if that zero is sharp. The strongest peak of energy loss can lie far higher."], "values": {"unscreened_plasma_energy_of_free_electrons_eV": 2.35, "least_unscreened_plasma_energy_over_polarisations_eV": 0.88, "polarisation_of_plasmon_and_onset": "along a", "lowest_plasmon_eV": 0.72, "interband_onset_eV": 0.63, "width_of_clear_window_above_plasmon_eV": 0.0, "reflectance_percent": {"450 nm": 42, "550 nm": 43, "633 nm": 40, "650 nm": 39}, "permittivity_at_633_nm": {"ε1": 11, "ε2": 12}, "interband_ε2": {"0.5 eV": 7.5, "0.75 eV": 5.8, "1 eV": 7.4, "1.25 eV": 8.7, "1.5 eV": 10, "2 eV": 13, "3 eV": 12, "5 eV": 7.1}, "colour_CIELAB": {"L*": 71, "a*": -2, "b*": 0, "C*": 2}, "sunlight_absorbed_by_an_opaque_piece_percent": 60, "daylight_through_a_10_nm_film_percent": 30, "width_of_hyperbolic_range_eV": 0.35, "absorption_of_a_small_sphere_in_water_um2_per_um3": {"400 to 700 nm": 12, "700 to 1350 nm": 4.3}, "mean_interband_ε2_from_800_to_2500_nm": 7.8}, "structure": {"cell": {"a": 4.208, "b": 4.945, "c": 19.006}, "sites": [["Ba", "2a", 0, 0, 0], ["Sr", "4j", 0.5, 0, 0.1841], ["Ga", "4i", 0, 0, 0.4336], ["Si", "4j", 0.5, 0, 0.361]], "relaxed_in": "r²SCAN", "starting_structure": "a calculated one, made by putting other elements into a structure from the Materials Project or the Crystallography Open Database and relaxing it with the learned potential PET-OMat"}, "ground_state": {"method": "r²SCAN", "program": "dft", "energy_above_hull_meV_per_atom": 5, "magnetic_order": "none"}, "notes_on_the_results": {"notes": ["The free electrons' plasma energy is 2.35 eV (3.2 along a, 2.4 along b and 0.9 along c). The plasmon is given for light polarised along a, where the crystal conducts best. With the transitions between bands, the lowest plasmon lies at 0.72 eV, where that polarisation's ε₁ rises through zero and ε₂, with the free electrons' part, is 3.9. With such a loss a zero counts only if its width is under a fifth of its energy, and this one's width is 0.13 eV, which depends on the assumed damping. By axis, the lowest plasmons are: 0.72 eV along a, none under 8 eV (a zero at 0.89 eV is too damped) along b and none under 8 eV (a zero at 0.15 eV is too damped) along c.", "Up to 8 eV, the mean ε₂ of the transitions between bands has local peaks of 8.8 at 0.4 eV and 15 at 2.3 eV. For light polarised along a, the ε₂ of the transitions between bands first reaches 1 at 0.63 eV. It is over 1 at the plasmon, so no clear window, in which it would stay under 1, opens there.", "At 633 nm, by axis, ε is 12 + 17i along a, 8.1 + 7.0i along b and 13 + 13i along c. Depending on the polarisation, it reflects 46% along a, 31% along b and 42% along c, a contrast of 15 points.", "Between 0.5 and 5 eV, a small sphere of it in water absorbs with its most prominent peak at 0.68 eV, where its cross-section for each volume is 8.2 μm² per μm³ and ε is −2.7 + 4.3i for the polarisation that absorbs most. By 5 eV that cross-section has risen further, to 74. The sphere's plasmon needs ε₁ near −3.5 and a small ε₂.", "From 0.3 eV, the lowest energy that is looked at, to 0.65 eV the crystal is hyperbolic: ε₁ is negative for one polarisation and positive for another, and in both larger in size than ε₂. The loss matters least at 0.41 eV, where ε is −39 + 14i along a, −18 + 30i along b and 21 + 5.4i along c. Its upper end is set by the negative ε₁, and just beyond it ε is −8.4 + 8.8i along b."]}, "run_times": {"this_property": ["r²SCAN single point with independent-particle optics (7 atoms, 320 k-points, 70 empty bands, k·p interpolation between the k-points): 12 min on 4 vCPUs (AMD EPYC)."]}}